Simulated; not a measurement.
{"material": "amorphous SiO₂/largely crystalline HfO₂ with an oxide layer of Tl, at 3.6×10¹⁴ cations/cm²", "family": "thinner and thicker dipole layers between amorphous silica and largely crystalline hafnia", "design": {"dopant": "Tl", "codopant": null, "share": 50, "cations": 4}, "added_cations_1e14_per_cm2": {"Tl": 3.63}, "method": "Learned potentials made this structure. NEP89 quenched the two films, and PET-MAD relaxed them, and then, with every mass set to 25 u, melted the middle of the stack at 5000 K, held it at 3200 K for 4.5 ps, cooled it to 1400 K in 9 ps and then to 100 K, and relaxed it. r²SCAN at 500 eV (PAW, Γ point, dipole correction) then relaxed it for up to 12 steps, towards 0.12 eV/Å. Atoms tagged 0 stayed where the potentials put them, and those tagged 2 moved as one body. The undoped stacks' and crystalline oxides' values were calculated beforehand in the DFT code, with the same PAW files. A threshold shift is the vacuum step of a blank, which is the same stack with a layer of HfO₂, less this stack's. The blank's layer has as many cations as this one. What HSE06 adds to the blank is taken from a blank with eight. No cell was tested for whether bonds still join the silica to the hafnia.", "check_against_measurements": "At this dose the method failed its check. With La, Al and Y, mean shifts from the blank were 0.165 V off, where predicting no shift gives 0.166, though the three came out in the measured order. From the stack with no layer, which wasn't the check's zero, they were 0.05 V off. The measured values were interpolated or scaled from other doses, and the other elements and quantities are unchecked at this one. No measured shift was compared for Tl.", "limits": "There is no silicon channel, gate metal or fixed charge, and the layer was put at the interface by hand. The potentials have no explicit long-range electrostatics. PET-MAD's energies favour large dipoles more than r²SCAN's do, so it probably exaggerates differences between layers. The slab's free faces can set its gap. The melt's height is fixed by an assumed volume for each oxide, which the added thickness mostly repeats.", "note": "This is one small glass. Its step scatters from glass to glass by 0.6 to 1.2 V, depending on the layer, so only the mean of many is a prediction. A state's shares are as the DFT code divides it among the atoms, and another division would give other shares.", "zero_of_the_shifts": "The blank only adds HfO₂ to HfO₂, which should shift nothing, yet its vacuum step lies 0.21 ± 0.05 V from that of the stack with no layer, for an unknown cause. So the zero of these shifts is unsure by about that much, and those from the blank were mostly more negative than the measured ones.", "threshold_shift_of_all_cells_V": {"mean": -0.675, "standard_error": 0.078, "cells": 127, "mean_from_the_stack_with_no_layer": -0.463}, "r2SCAN": {"vacuum_step_hafnia_less_silica_eV": 0.458, "slab_gap_eV": 2.981, "highest_filled_state_shares": {"Si": 0.01, "O": 0.57, "Hf": 0.04, "Tl": 0.37}, "lowest_empty_state_shares": {"Si": 0.03, "O": 0.39, "Hf": 0.06, "Tl": 0.52}, "threshold_shift_V": -2.321, "largest_force_left_eV_per_angstrom": 0.355, "dopants": {"Tl": {"effective_coordination_number": 4.42, "oxygen_bond_angstrom": 2.697, "share_of_its_oxygens_on_Si": 0.53, "share_of_its_oxygens_on_Hf": 0.53}}, "Si_O_Si_bridges": 45, "oxygens_on_one_Si": 6, "O_O_bonds": 0}, "structure_from_the_learned_potentials": {"cell_angstrom": [10.5, 10.5, 28.0], "elements": "Si O Si O O O O O O Si O O O O Si Si O Si O Si O O O O Si O Si Si O O Si O O Si Si Si O O O Si O Si O O O Si Si Si Si O O O O O O O O O O O Si Si O O Si O O Si O O O O Hf O O O O O O O O O O O Hf Hf Hf O Hf O O O O O Hf Hf O O Hf O Hf O O O Hf O O O O Hf Hf O O Hf O O O O Hf Hf O O Hf Hf O O Hf O O Hf O O O Hf Hf O O O Hf O Hf O Hf O Tl Tl O Tl O Tl", "tags": "111010101100101011100001100001100000100110101101111001101110001000011100111121222112111212221112212122221211222122212111211211122111122112212222111111", "positions_angstrom": [[4.528, 10.34, 12.663], [0.127, 1.206, 10.686], [1.933, 8.705, 12.849], [9.895, 1.526, 6.263], [6.751, 3.254, 13.208], [2.95, 8.216, 5.541], [3.54, 9.085, 12.894], [3.954, 6.67, 8.966], [9.382, 3.815, 13.329], [10.465, 2.765, 13.984], [7.539, 0.433, 5.495], [5.524, 9.154, 5.466], [1.448, 7.978, 14.153], [8.316, 4.594, 7.907], [6.718, 9.031, 10.923], [4.426, 3.384, 8.789], [3.77, 3.177, 12.594], [6.976, 5.315, 8.594], [2.242, 2.545, 10.366], [0.412, 2.685, 6.806], [1.203, 8.597, 7.452], [1.874, 0.763, 8.431], [1.94, 2.366, 6.39], [6.354, 6.745, 8.037], [8.233, 6.332, 11.372], [10.326, 4.081, 6.241], [7.068, 9.426, 5.936], [8.041, 10.284, 8.536], [0.317, 2.795, 8.435], [5.606, 8.411, 9.953], [0.45, 1.032, 12.332], [9.375, 7.399, 7.487], [2.1, 6.208, 7.035], [9.219, 7.242, 5.869], [4.06, 9.236, 6.196], [2.875, 1.327, 7.241], [1.214, 2.388, 12.91], [3.12, 4.274, 8.461], [8.546, 5.795, 5.544], [7.888, 4.336, 13.7], [5.988, 9.767, 12.152], [1.636, 7.568, 6.263], [7.761, 7.889, 11.398], [5.764, 4.244, 8.436], [7.478, 5.555, 10.137], [3.581, 2.33, 11.25], [8.265, 1.59, 6.372], [5.111, 7.718, 8.59], [0.658, 6.956, 10.613], [4.761, 2.925, 10.291], [7.58, 10.159, 10.073], [0.289, 7.352, 5.336], [3.415, 0.221, 6.197], [9.861, 6.207, 11.281], [1.718, 7.623, 11.615], [9.588, 9.929, 8.2], [7.721, 5.667, 12.75], [3.854, 0.754, 11.48], [9.746, 1.277, 13.445], [7.849, 1.303, 7.95], [10.303, 8.498, 8.25], [2.657, 5.803, 8.51], [1.461, 5.968, 9.606], [7.112, 9.356, 7.568], [8.732, 4.411, 6.363], [4.313, 8.902, 7.747], [8.168, 8.371, 5.335], [1.104, 1.792, 9.483], [1.163, 10.108, 12.479], [10.472, 8.165, 9.793], [4.19, 2.051, 7.886], [7.878, 3.098, 5.87], [4.287, 9.876, 17.38], [0.493, 2.897, 18.241], [0.841, 5.74, 18.951], [0.437, 3.338, 15.396], [0.75, 4.195, 22.664], [5.696, 3.566, 17.662], [4.252, 4.196, 22.664], [0.751, 9.444, 22.665], [9.503, 1.786, 20.655], [4.293, 0.882, 18.995], [2.388, 5.882, 16.79], [7.751, 9.443, 22.664], [7.734, 9.675, 17.328], [4.189, 4.823, 17.123], [5.948, 7.327, 18.577], [4.253, 9.444, 22.664], [2.474, 7.364, 18.4], [6.002, 9.761, 20.845], [6.0, 1.788, 20.655], [9.503, 9.761, 20.844], [4.284, 8.559, 18.949], [7.729, 0.527, 19.047], [0.858, 4.56, 17.259], [2.501, 8.294, 22.235], [4.248, 7.004, 22.602], [7.622, 4.589, 15.24], [9.502, 3.044, 22.237], [2.826, 0.705, 16.903], [4.252, 5.629, 21.134], [7.754, 4.195, 22.665], [7.754, 7.002, 22.605], [4.253, 1.754, 22.612], [9.491, 7.198, 18.393], [2.501, 4.513, 20.846], [3.03, 8.459, 16.791], [5.955, 6.029, 16.936], [9.503, 4.508, 20.842], [6.002, 3.044, 22.238], [9.503, 8.293, 22.236], [9.134, 0.551, 16.871], [0.752, 7.002, 22.609], [4.253, 0.382, 21.139], [2.496, 7.04, 20.651], [4.226, 5.94, 18.914], [0.753, 1.753, 22.61], [4.788, 0.785, 13.944], [7.568, 4.689, 17.27], [5.002, 2.791, 14.034], [2.504, 1.791, 20.657], [6.05, 0.629, 16.999], [9.536, 1.557, 18.488], [2.502, 3.046, 22.239], [0.756, 0.534, 19.047], [0.693, 8.231, 18.389], [2.33, 1.726, 18.48], [6.003, 4.512, 20.847], [6.003, 7.037, 20.653], [6.184, 1.861, 18.531], [7.641, 5.847, 18.956], [8.045, 2.967, 18.204], [2.822, 3.53, 17.764], [7.753, 0.379, 21.137], [0.751, 5.631, 21.135], [8.947, 8.214, 16.717], [7.723, 8.386, 18.893], [7.752, 1.752, 22.607], [0.753, 0.381, 21.138], [9.518, 5.455, 17.128], [7.754, 5.628, 21.135], [9.505, 7.037, 20.653], [6.002, 8.294, 22.235], [2.503, 9.765, 20.848], [5.819, 7.316, 14.795], [7.841, 2.54, 10.788], [5.961, 8.642, 16.897], [0.763, 9.609, 15.997], [4.368, 4.158, 15.218], [1.948, 5.657, 14.025]]}, "structure_after_r2SCAN": {"cell_angstrom": [10.5, 10.5, 28.0], "elements": "Si O Si O O O O O O Si O O O O Si Si O Si O Si O O O O Si O Si Si O O Si O O Si Si Si O O O Si O Si O O O Si Si Si Si O O O O O O O O O O O Si Si O O Si O O Si O O O O Hf O O O O O O O O O O O Hf Hf Hf O Hf O O O O O Hf Hf O O Hf O Hf O O O Hf O O O O Hf Hf O O Hf O O O O Hf Hf O O Hf Hf O O Hf O O Hf O O O Hf Hf O O O Hf O Hf O Hf O Tl Tl O Tl O Tl", "tags": "111010101100101011100001100001100000100110101101111001101110001000011100111121222112111212221112212122221211222122212111211211122111122112212222111111", "positions_angstrom": [[4.551, 10.339, 12.585], [0.102, 1.047, 10.578], [2.037, 8.601, 12.792], [9.895, 1.526, 6.263], [6.407, 3.186, 12.717], [2.95, 8.216, 5.541], [3.621, 9.032, 12.703], [3.954, 6.67, 8.966], [8.984, 3.441, 13.38], [10.067, 2.328, 13.901], [7.539, 0.433, 5.495], [5.524, 9.154, 5.466], [1.738, 7.915, 14.154], [8.316, 4.594, 7.907], [6.74, 8.986, 10.953], [4.426, 3.384, 8.789], [3.604, 3.117, 12.601], [6.979, 5.305, 8.625], [2.181, 2.513, 10.384], [0.412, 2.685, 6.806], [1.203, 8.597, 7.452], [1.874, 0.763, 8.431], [1.94, 2.366, 6.39], [6.363, 6.742, 8.066], [8.174, 6.235, 11.462], [10.326, 4.081, 6.241], [7.068, 9.426, 5.936], [8.041, 10.284, 8.536], [0.317, 2.795, 8.435], [5.604, 8.409, 9.972], [0.34, 0.8, 12.214], [9.375, 7.399, 7.487], [2.1, 6.208, 7.035], [9.219, 7.242, 5.869], [4.06, 9.236, 6.196], [2.875, 1.327, 7.241], [0.907, 2.197, 12.904], [3.12, 4.274, 8.461], [8.546, 5.795, 5.544], [7.494, 4.041, 13.561], [6.046, 9.817, 12.133], [1.636, 7.568, 6.263], [7.696, 7.792, 11.478], [5.764, 4.244, 8.436], [7.451, 5.494, 10.177], [3.543, 2.313, 11.24], [8.265, 1.59, 6.372], [5.113, 7.719, 8.612], [0.61, 6.883, 10.612], [4.71, 2.95, 10.294], [7.632, 10.064, 10.07], [0.289, 7.352, 5.336], [3.415, 0.221, 6.197], [9.807, 6.148, 11.302], [1.695, 7.503, 11.604], [9.588, 9.929, 8.2], [7.655, 5.512, 12.826], [3.897, 0.743, 11.386], [9.498, 0.882, 13.184], [7.849, 1.303, 7.95], [10.303, 8.498, 8.25], [2.657, 5.803, 8.51], [1.425, 5.932, 9.571], [7.112, 9.356, 7.568], [8.732, 4.411, 6.363], [4.313, 8.902, 7.747], [8.168, 8.371, 5.335], [1.079, 1.763, 9.475], [1.19, 9.965, 12.402], [10.443, 8.107, 9.783], [4.19, 2.051, 7.886], [7.878, 3.098, 5.87], [3.476, 8.908, 17.428], [-0.29, 1.926, 18.205], [0.02, 4.787, 18.98], [-0.116, 2.629, 15.417], [-0.046, 3.218, 22.685], [4.95, 2.538, 17.399], [3.455, 3.219, 22.685], [-0.045, 8.468, 22.686], [8.707, 0.809, 20.676], [3.498, -0.067, 18.999], [1.618, 4.953, 16.865], [6.955, 8.467, 22.685], [6.949, 8.706, 17.36], [3.436, 3.892, 17.164], [5.165, 6.384, 18.629], [3.456, 8.467, 22.685], [1.664, 6.403, 18.466], [5.206, 8.784, 20.866], [5.204, 0.811, 20.676], [8.706, 8.784, 20.865], [3.5, 7.607, 19.006], [6.925, -0.417, 19.06], [0.116, 3.61, 17.277], [1.704, 7.317, 22.256], [3.452, 6.027, 22.623], [6.78, 3.858, 15.025], [8.706, 2.068, 22.258], [1.976, -0.306, 16.947], [3.456, 4.652, 21.155], [6.957, 3.218, 22.686], [6.958, 6.026, 22.626], [3.457, 0.777, 22.633], [8.709, 6.228, 18.421], [1.705, 3.536, 20.867], [2.239, 7.459, 16.863], [5.236, 5.094, 17.013], [8.706, 3.532, 20.863], [5.206, 2.067, 22.259], [8.706, 7.316, 22.257], [8.352, -0.42, 16.909], [-0.045, 6.026, 22.63], [3.457, -0.595, 21.16], [1.7, 6.063, 20.672], [3.462, 4.963, 18.939], [-0.044, 0.777, 22.631], [4.724, 0.789, 13.879], [6.819, 3.772, 17.279], [4.873, 2.771, 14.05], [1.707, 0.815, 20.678], [5.263, -0.361, 17.041], [8.743, 0.61, 18.52], [1.705, 2.069, 22.26], [-0.05, -0.415, 19.069], [-0.113, 7.277, 18.43], [1.529, 0.766, 18.503], [5.207, 3.535, 20.868], [5.206, 6.06, 20.674], [5.391, 0.912, 18.514], [6.884, 4.852, 18.972], [7.242, 2.035, 18.211], [2.073, 2.556, 17.745], [6.957, -0.598, 21.158], [-0.045, 4.654, 21.156], [8.103, 7.196, 16.746], [6.943, 7.432, 18.942], [6.955, 0.776, 22.628], [-0.043, -0.596, 21.159], [8.738, 4.48, 17.092], [6.958, 4.651, 21.156], [8.709, 6.06, 20.674], [5.205, 7.317, 22.256], [1.706, 8.788, 20.868], [5.002, 6.478, 14.844], [7.688, 2.451, 10.737], [5.158, 7.68, 16.934], [0.011, 8.674, 15.947], [3.716, 3.859, 15.149], [1.467, 5.527, 14.26]]}, "run_times": ["melt and quench of 2 cells with the learned potential PET-MAD, 64 runs (150 atoms): 1,851 to 4,333 s each on 4 vCPUs (AMD EPYC, Intel Xeon).", "r²SCAN relaxation, 127 runs (150 atoms): 107 to 1,980 s each on 16 vCPUs (AMD EPYC, Intel Xeon).", "HSE06 single point, 4 runs (150 atoms): 478 to 861 s each on 16 vCPUs (AMD EPYC, Intel Xeon)."]}